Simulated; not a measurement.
{"formula": "Ba8NSe3S3", "space_group": "R-3m", "property": "electric field gradients and quadrupole couplings", "method": {"name": "r²SCAN+rVV10", "program": "dft", "known_error": "In our tests on 74 crystals, none a known magnet or with a U, 83 quadrupole couplings lay typically 10% from the measured ones, but small ones can be far off, and in four salts with nearly degenerate d orbitals Fe's Mössbauer splittings were mostly 1.6 to 3 times too large."}, "notes": ["The gradients are for atoms at rest. Vzz is the tensor's principal value of largest size. A coupling is the size of eQVzz/h, for the isotope's tabulated quadrupole moment Q (Stone, IAEA, INDC(NDS)-0833, 2021). A site's number counts its element's sites in the structure's order.", "The gradients are those of the magnetic state, whose order, uneven filling of the orbitals or slight distortion can give a site a gradient or an asymmetry that the structure's symmetry forbids. Where it makes a site's atoms differ, the largest is given. An NQR line leaves out the hyperfine field of that order, which would split it.", "The remaining notes are on the crystal's structure and ground state.", "r²SCAN+rVV10 can give a metal moments that are too large, or that the real one lacks, and can choose the wrong order."], "caution": "Some of these results are doubtful; see the notes after them.", "values": {"sites": {"Ba1": {"Vzz_1e21_V_per_m2": -0.49, "asymmetry": 0.0, "isotope": "137Ba", "quadrupole_coupling_size_MHz": 2.81, "highest_NQR_line_MHz": 1.4}, "Ba2": {"Vzz_1e21_V_per_m2": 3.86, "asymmetry": 0.14, "isotope": "137Ba", "quadrupole_coupling_size_MHz": 22.0, "highest_NQR_line_MHz": 11.0}, "N": {"Vzz_1e21_V_per_m2": -0.06, "asymmetry": 0.0, "Vzz_axis": "along c", "isotope": "14N", "quadrupole_coupling_size_MHz": 0.032, "highest_NQR_line_MHz": 0.024}, "Se": {"Vzz_1e21_V_per_m2": -0.94, "asymmetry": 0.57}, "S": {"Vzz_1e21_V_per_m2": 0.25, "asymmetry": 0.7, "isotope": "33S", "quadrupole_coupling_size_MHz": 0.413, "highest_NQR_line_MHz": 0.223}}}, "structure": {"cell": {"a": 9.058, "c": 22.433}, "sites": [["Ba", "6c", 0, 0, 0.2528], ["Ba", "18h", 0.1517, 0.8483, 0.0732], ["N", "3a", 0, 0, 0], ["Se", "9d", 0.5, 0, 0.5], ["S", "9e", 0.5, 0, 0]], "relaxed_in": "r²SCAN+rVV10", "starting_structure": "a calculated one from the Alexandria database"}, "ground_state": {"method": "r²SCAN+rVV10", "program": "dft", "energy_above_hull_meV_per_atom": 49, "magnetic_order": "ferromagnetic", "kind_of_order_is_decided_in_this_method": false}, "notes_on_the_results": {"notes": ["By Löwdin's projections, N's p orbital along the axis of Vzz holds 1.39 electrons, and the two across it 1.39 each on average. These counts move charge from anions to cations, so they compare only between sites with like neighbours, and to about 0.03 electron. In our tests an imbalance of under 0.2 electron followed the gradient poorly.", "At Ba1, Ba2, Se and S, a coarser mesh of k-points may change the gradient by up to a quarter, or by 0.04 × 10²¹ V/m² where it is small.", "The remaining notes are on the crystal's structure and ground state.", "The magnetic order is undecided, since a rougher run with opposed spins, which are slight within the atomic spheres, ended near or below parallel spins and wasn't followed up.", "The ground state's bands, in r²SCAN+rVV10, touch or overlap only slightly, and that functional can close a real gap."]}, "run_times": {"this_property": ["r²SCAN+rVV10 single point with electric field gradients, 2 runs (15 atoms, spin-polarised): 50 s (6×6×6 k-mesh) and 64 s (7×7×7 k-mesh) on 16 vCPUs (AMD EPYC).", "r²SCAN+rVV10 single point (15 atoms, 6×6×6 k-mesh, spin-polarised): 67 s on 16 vCPUs (AMD EPYC).", "Together these used 48 vCPU-minutes."]}}